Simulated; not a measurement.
{"formula": "K2LiAl3F12", "space_group": "R-3m", "property": "effective masses", "method": {"name": "r²SCAN without spin–orbit coupling or phonons, as the bare bands' conductivity masses, averaged over each edge's carriers at 300 K", "program": "The DFT code and BoltzTraP2 26.3.1", "known_error": "We have no test on bands as narrow as its holes', whose masses depend strongly on the functional, and whose real carriers often hop as small polarons, while in our tests the electrons' masses of 12 semiconductors were 8% off HSE06's."}, "notes": ["A carrier's mass is the harmonic mean over directions.", "The distance to the next band is the least at one k-point, among the states within 0.1 eV of the edge.", "Coordinates of k are in the reciprocal axes of the conventional cell.", "The remaining notes are on the crystal's structure and ground state.", "The gap of a halide in r²SCAN is typically 25 to 35% too narrow, by our tests."], "structure": {"cell": {"a": 6.922, "c": 16.924}, "sites": [["K", "6c", 0, 0, 0.3629], ["Li", "3a", 0, 0, 0], ["Al", "9d", 0.5, 0, 0.5], ["F", "18h", 0.1266, 0.8734, 0.1808], ["F", "18h", 0.1437, 0.8563, 0.9357]], "relaxed_in": "r²SCAN", "starting_structure": "a calculated one from the Alexandria database"}, "values": {"electron_mass_mₑ": 0.61, "electron_masses_by_direction_mₑ": {"in the ab plane": 0.6, "along c": 0.61}, "electron_density_of_states_mass_mₑ": 0.6, "effective_density_of_conduction_states_at_300_K_per_cm3": 1.2e+19, "conduction_bottom_at": "Γ", "distance_to_the_next_conduction_band_eV": 2.76, "hole_mass_mₑ": 7.8, "hole_masses_by_direction_mₑ": {"in the ab plane": 12, "along c": 4.5}, "hole_density_of_states_mass_mₑ": 21, "effective_density_of_valence_states_at_300_K_per_cm3": 2.4e+21, "valence_top_at": "zone-boundary point k = (0, 0.5, 1)", "distance_to_the_next_valence_band_eV": 0.0}, "ground_state": {"method": "r²SCAN", "program": "dft", "energy_above_hull_meV_per_atom": 22, "magnetic_order": "none"}, "run_times": {"this_property": ["r²SCAN single point with band energies, 2 runs (18 atoms, 50 k-points): 4 s (bands at 1 k-point) and 12 s (bands at 32 k-points) on 4 vCPUs.", "r²SCAN single point with band energies, 4 runs (18 atoms, 50 k-points): from 6 s (bands at 197 k-points) to 24 s (bands at 320 k-points) on 16 vCPUs, summing to 61 s.", "BoltzTraP2, band interpolation and Boltzmann transport (18 atoms, 9 bands, 438 irreducible k-points): 10 s on 4 vCPUs (Intel Xeon).", "Together these used 18 vCPU-minutes."]}}